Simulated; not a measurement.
{"material": "P4₂/mnm MoO₂(001) on Pm-3m FeNi₃(100)", "family": "joints between two conductors", "design": {"substrate": "FeNi3", "film": "MoO2 P4_2/mnm", "fit": 1}, "method": "One abrupt interface between two stoichiometric slabs in vacuum, at 0 K, with the film strained to the substrate. Indices are on the axes of each space group's standard setting. Each crystal was relaxed beforehand in r²SCAN+rVV10 in VASP. The learned potential PET-MAD ranked its faces and endings, and with D3 chose the arrangement, and but for magnetic metals and some other magnets set the film's thinning and inner displacements and each slab's far face, which DFT holds as they are. r²SCAN+rVV10 in our DFT code (PAW, 480 eV, dipole correction) relaxed up to 6 Å on each side of the interface, and the same atoms of each slab alone, for up to three pairs of endings. The values are those of the pair with the highest work of separation less the cost of its two cuts, which is the potential's less what the bare slabs gain in DFT.", "check_against_measurements": {"summary": "The works were compared with published values for 30 pairs. The 6 pairs of solid elements, whose values rest on estimated surface energies, were 0.27 J/m² off (root mean square), but the 24 of a metal on a carbide, nitride or boride, mostly measured as liquid drops and then raised by 28% (the median by which the solid metals' calculated surface energies exceed their liquids' measured surface tensions), were 1.3 J/m² too high on average, and their differences hardly beat predicting none (1.15 against 1.26 J/m²). The work functions of 41 faces, nearly all of elements, were 0.31 eV off, and 0.11 eV too low on average. Works between other compounds, and the distance, are unchecked. About a fifth of the library was added after this comparison: most of its magnets, ordered alloys and semimetals, every crystal of over 24 atoms, and those with Pr, Nd or a noble gas.", "properties": {"work of separation": {"bar": "missed, with an error in a change of 1.18 J/m², against a bar of 0.45 and 1.44 for predicting no change", "least_change_taken_as_resolved": "1.45 J/m²"}, "contact potential": {"bar": "missed, with an error in a change of 0.41 eV, against a bar of 0.30 and 0.82 for predicting no change", "least_change_taken_as_resolved": "0.45 eV"}}}, "warnings": ["MoO₂ is taken to have no magnetic order, and so has no spin here, whether or not r²SCAN would give it a moment.", "Nothing tests how far the two crystals would react in time, or whether this interface could be grown. Other faces, endings or oxygen contents can give very different values."], "substrate": {"formula": "FeNi3", "space_group": "Pm-3m", "lattice_lengths_A": [3.505, 3.505, 3.505], "face": "(100)", "cells_in_the_ending": 1, "outer_planes_before_relaxing": "FeNi, Ni₂ at 1.8 Å", "on_the_relaxed_bare_face": "each element's outermost atom lies at a depth of 0.0 Å for Fe and 0.1 Å for Ni", "bare_work_function_eV": 4.85}, "film": {"formula": "MoO2", "space_group": "P4_2/mnm", "lattice_lengths_A": [4.912, 4.912, 2.706], "face": "(001)", "cells_in_the_ending": 1, "outer_planes_before_relaxing": "MoO₂, MoO₂ at 1.4 Å, MoO₂ at 2.7 Å", "on_the_relaxed_bare_face": "each element's outermost atom lies at a depth of 0.0 Å for O and 0.2 Å for Mo", "note": "The lattice lengths are the unstrained crystal's, and the bare levels the strained film's.", "bare_work_function_eV": 4.35}, "fit": "1 cell of MoO₂(001) on 2 of FeNi₃(100), with [010] along [011], in 24.6 Å² and 59 atoms; the film is strained by +0.9% and +0.9% in the plane and −0.4% along its normal", "values": {"work_of_separation_J_per_m2": 2.84, "shortest_distance_across_A": 1.88, "contact_potential_eV": -0.49}, "standard_errors": {}, "definitions": {"work_of_separation_J_per_m2": "The energy to part the interface into two relaxed slabs, with the film still strained.", "shortest_distance_across_A": "The shortest distance between an atom of the substrate and one of the film.", "contact_potential_eV": "The film's work function less the substrate's, on the bare faces that join."}, "search": ["the learned potential PET-MAD, with D3's dispersion, relaxed 32 placings of 2 pairs of endings, and has a work of separation of 4.09 J/m² for this one", "FeNi₃ ends, before relaxing and in one cell of its face, in FeNi, Ni₂ at 1.8 Å", "MoO₂ ends, before relaxing and in one cell of its face, in MoO₂, MoO₂ at 1.4 Å, MoO₂ at 2.7 Å", "the potential has no spin, and was given Cr in place of Fe", "in the search, ferromagnetic FeNi₃ kept its bulk's structure throughout"], "other_endings": ["in the same DFT with FeNi₃ ending in Ni₂, FeNi at 1.8 Å, which ranks 0.11 J/m² behind: contact potential −0.44 eV and work of separation 2.71 J/m², with a bare work function of 4.79 eV for FeNi₃ and O–Ni nearest across (its joined cell's furthest atom, of O, moved 0.13 Å)"], "bonding": "shortest distance across 1.88 Å (O–Fe, the film's atom first); contacts within 1.17 times their covalent radii and 0.7 Å of both atoms' shortest: O–Fe 8.1 per nm² at 1.88–1.89 Å, Mo–Ni 8.1 per nm² at 2.66–2.67 Å", "structure": {"cell_A": [[3.505, 3.505, 0.0], [-3.505, 3.505, 0.0], [0.0, 0.0, 38.4]], "symbols": "Ni Ni Fe Ni Ni Ni Fe Ni Ni Ni Fe Ni Ni Ni Fe Ni Ni Ni Fe Ni Ni Ni Fe Ni Ni Ni Fe Ni Ni Ni Fe Ni Mo O O Mo O O Mo O O Mo O O Mo O O Mo O O Mo O O Mo O O Mo O O", "substrate_atoms": 32, "positions_from_the_learned_potential_A": [[0.0, 1.75, 6.76], [-1.75, 3.5, 6.76], [0.0, 0.0, 8.51], [1.75, 1.75, 8.51], [0.0, 1.75, 10.26], [-1.75, 3.5, 10.26], [0.0, 0.0, 12.02], [1.75, 1.75, 12.02], [0.0, 1.75, 13.77], [-1.75, 3.5, 13.77], [0.0, 0.0, 15.52], [1.75, 1.75, 15.52], [0.0, 1.75, 17.27], [-1.75, 3.5, 17.27], [0.0, 0.0, 19.03], [1.75, 1.75, 19.03], [-0.0, 5.26, 6.76], [1.75, 3.5, 6.76], [0.0, 3.5, 8.51], [-1.75, 1.75, 8.51], [-0.0, 5.26, 10.26], [1.75, 3.5, 10.26], [0.0, 3.5, 12.02], [-1.75, 1.75, 12.02], [-0.0, 5.26, 13.77], [1.75, 3.5, 13.77], [0.0, 3.5, 15.52], [-1.75, 1.75, 15.52], [-0.0, 5.26, 17.27], [1.75, 3.5, 17.27], [0.0, 3.5, 19.03], [-1.75, 1.75, 19.03], [-1.75, 3.51, 31.4], [3.41, 3.51, 31.64], [0.1, 3.51, 31.64], [1.76, 3.51, 30.29], [-1.75, 5.06, 30.26], [-1.75, 1.95, 30.26], [-1.75, 3.51, 28.96], [3.3, 3.5, 28.98], [0.21, 3.51, 28.97], [1.76, 3.51, 27.75], [-1.75, 5.02, 27.58], [-1.75, 1.99, 27.58], [-1.75, 3.51, 26.18], [3.29, 3.51, 26.18], [0.22, 3.51, 26.18], [1.76, 3.51, 24.76], [-1.75, 5.07, 24.88], [-1.75, 1.95, 24.87], [-1.75, 3.51, 23.67], [3.32, 3.51, 23.5], [0.2, 3.51, 23.51], [1.76, 3.51, 22.26], [-1.75, 5.0, 22.16], [-1.75, 2.02, 22.16], [-1.75, 3.51, 20.81], [3.24, 3.51, 20.83], [0.27, 3.51, 20.83]], "relaxed_positions_A": [[0.0, 1.75, 6.76], [-1.75, 3.5, 6.76], [0.0, 0.0, 8.51], [1.75, 1.75, 8.51], [0.0, 1.75, 10.26], [-1.75, 3.5, 10.26], [0.0, 0.0, 12.02], [1.75, 1.75, 12.02], [0.0, 1.75, 13.77], [-1.75, 3.5, 13.77], [0.0, 0.0, 15.52], [1.75, 1.76, 15.5], [0.0, 1.75, 17.24], [-1.75, 3.5, 17.22], [-0.09, 0.0, 19.09], [1.75, 1.69, 18.87], [0.0, 5.26, 6.76], [1.75, 3.5, 6.76], [0.0, 3.5, 8.51], [-1.75, 1.75, 8.51], [0.0, 5.26, 10.26], [1.75, 3.5, 10.26], [0.0, 3.5, 12.02], [-1.75, 1.75, 12.02], [0.0, 5.26, 13.77], [1.75, 3.5, 13.77], [0.0, 3.5, 15.52], [-1.75, 1.75, 15.5], [0.0, 5.26, 17.24], [1.75, 3.51, 17.25], [0.09, 3.5, 19.09], [-1.75, 1.82, 18.87], [-1.75, 3.51, 31.47], [3.41, 3.51, 31.71], [0.09, 3.51, 31.71], [1.75, 3.51, 30.36], [-1.75, 5.06, 30.33], [-1.75, 1.95, 30.33], [-1.75, 3.51, 29.04], [3.3, 3.5, 29.05], [0.21, 3.51, 29.05], [1.75, 3.51, 27.83], [-1.75, 5.02, 27.65], [-1.75, 1.99, 27.65], [-1.75, 3.51, 26.25], [3.29, 3.51, 26.25], [0.22, 3.51, 26.25], [1.75, 3.51, 24.85], [-1.75, 5.06, 24.94], [-1.75, 1.96, 24.94], [-1.75, 3.51, 23.68], [3.31, 3.51, 23.58], [0.2, 3.51, 23.58], [1.75, 3.51, 22.34], [-1.75, 5.03, 22.24], [-1.75, 1.99, 22.24], [-1.75, 3.51, 20.93], [3.28, 3.51, 20.97], [0.23, 3.51, 20.97]], "largest_force_eV_per_A": 0.046}, "run_times": ["structure search with the learned potential PET-MAD and D3 (59 atoms): 124 s on 16 vCPUs (AMD EPYC).", "r²SCAN+rVV10 relaxation of a slab in our DFT code, 5 runs (27 to 59 atoms): 52 to 1,021 s each on 16 vCPUs (AMD EPYC, Intel Xeon).", "r²SCAN+rVV10 single point of a slab in our DFT code (59 atoms): 9,928 s on 16 vCPUs (Intel Xeon).", "r²SCAN+rVV10 single point of a slab in our DFT code, 4 runs (27 to 59 atoms): 44 to 590 s each on 16 vCPUs (Intel Xeon)."]}